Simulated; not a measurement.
{"formula": "CdSnP2", "space_group": "I-42d", "property": "point defect", "of": {"defect": "Sn on Cd's site"}, "method": {"name": "r²SCAN+rVV10 supercell at one k-point, searched from several starting structures in PBEsol, corrected for its size, and set against HSE06's band edges", "program": "VASP 6.6.1, with our DFT code for the band edges and the permittivity, and pydefect 0.10.1 for the correction", "known_error": "This sort of defect wasn't checked systematically, but donors' levels deeper than 0.1 eV were 0.4 eV from measured ones on average, and anion vacancies' 0.6 eV; formation energies were 0.5 eV off for Schottky and Frenkel pairs, nearly all in halides, and a like calculation of neutral oxygen vacancies was 0.8 eV off."}, "notes": ["Charges from +2 to −4 were calculated, in a supercell of 48 atoms whose images lie 11.0 Å apart. There, at one mean-value k-point, away from Γ, VASP relaxed 24 defect structures with PBEsol, and then, with r²SCAN+rVV10, the best at each charge that the defect held. A relaxation stops, often at its first step in the second functional, once it is predicted to gain under 4 meV more in the first or 8 meV in the second, and that gain is counted. One that runs out of steps may have up to 50 meV left. The size correction (after Kumagai and Oba) uses a static permittivity of 13.2 to 13.4 by axis."], "caution": "Some of these results are doubtful; see the notes after them.", "structure": {"cell": {"a": 5.91, "c": 11.553}, "sites": [["Cd", "4a", 0, 0, 0], ["Sn", "4b", 0, 0, 0.5], ["P", "8d", 0.2571, 0.25, 0.125]], "relaxed_in": "r²SCAN+rVV10", "starting_structure": "a calculated one from the Materials Project"}, "values": {"host_band_gap_eV": 1.2, "stable_charges": [2, 1], "further_charges_may_be_stable": true, "transition_levels": [{"charges": "+2/+1", "above_valence_band_eV": null, "below_conduction_band_eV": null}], "formation_energy_with_fermi_level_at_valence_band_top_eV": {"+2": -0.72, "+1": null}, "formation_energy_with_fermi_level_in_mid_gap_eV": 0.48, "growth_for_these_energies": {"favours_the_defect": "most", "chemical_potentials_from_elements_at_0_K_eV": {"Sn": 0.0, "Cd": -0.4}, "in_equilibrium_with": ["solid SnP from our own calculations"]}, "opposite_growth": {"chemical_potentials_from_elements_at_0_K_eV": {"Sn": -0.12, "Cd": -0.04}, "in_equilibrium_with": ["solid CdP₂ from the Materials Project", "solid Cd₃P₂ from the Materials Project"], "adds_to_formation_energy_eV": 0.48}, "unpaired_electrons": {"+2": 0, "+1": 1}}, "ground_state": {"method": "r²SCAN+rVV10", "program": "our DFT code", "energy_above_hull_meV_per_atom": 0, "magnetic_order": "none"}, "notes_on_the_results": {"notes": ["Aligned by the mean electrostatic potential, HSE06's valence-band top lies 0.24 eV below r²SCAN+rVV10's, and its conduction-band bottom 0.15 eV above r²SCAN+rVV10's, whose gap is 0.81 eV with the supercell's settings. These values leave out spin–orbit coupling, which hardly changes the ground state's gap. Unless it is said below, a deep level stays put while those edges move, so its depth changes by that edge's shift.", "It isn't known whether the defect can turn negative.", "At a charge of +2, it has 4 P at 2.55 Å, where Cd had 4 P at 2.56 Å. At a charge of +1 the defect has the localised electron. 27% of its orbital is on one Sn, with 40% in all on four P nearby. The Sn's 4 bonds to P, of 2.55 Å, lengthen by 0.09 Å.", "The following capture's numbers are only for information, and aren't settled, since the energy of one of its two charges isn't. At a charge of +1 the defect can capture a hole from the valence-band top, which frees 1.00 eV. The atoms then move, by 1.9 amu^½ Å in mass-weighted distance, and give 0.25 eV to phonons, so the emission peaks at 0.75 eV. Of that relaxation, 0.04 eV is the correction for the cell's size, mostly for the ions' polarisation beyond it. The motion and its forces are only those within the cell. By the forces that set off that motion, the phonons' mean energy is 32 meV, and so the Huang–Rhys factor is 7.9. That makes the band 0.21 eV wide at half its height in the cold, and 0.29 eV at 300 K. The two states' parabolas cross 0.55 eV up, which is the classical barrier to capture without light. Any error in HSE06's gap passes into these energies.", "At a charge of −4 at least one starting structure didn't settle, or rearranged the whole cell, and is left out.", "These further numbers aren't settled. By r²SCAN+rVV10's own states, at +2, +1, 0, −1, −2, −3 and −4, without the trapped one, (+1/0) lies 0.04 eV inside the conduction band.", "At a charge of +1 the electron is loosely trapped. In our tests such ones came out up to 1.1 eV deeper than in HSE06, so that charge's energy and levels aren't settled. Whether a charge more negative than +1 is stable isn't known, since that turns on an energy that this method can't give.", "These numbers aren't settled, and are only for information. With the Fermi level at the valence-band top, the formation energy came out at 0.28 eV at a charge of +1, 1.48 eV or less at 0, 3.43 eV at −1, 4.92 eV at −2, 7.04 eV at −3 and 9.27 eV at −4. A bound isn't a run's energy, but that of the next charge with a weakly bound carrier added. A localised carrier's energy is from an orbital of the distorted cell without it, and moves with its band edge from r²SCAN to HSE06. Counted from the valence-band top, the runs put the level (+2/+1) at 1.00 eV.", "With the Fermi level less than 0.36 eV above the valence-band top its energy is below zero, so it would form until it had pushed the Fermi level back.", "Places off the site weren't searched at a charge of +2, and so small an ion may lie lower at one. Only the nearest neighbours are listed, so longer bonds may be left out.", "The remaining notes are on the crystal's structure and ground state.", "At its size, the gap in r²SCAN+rVV10 is typically 20 to 40% too narrow, by our tests, and can be under half the real one."]}, "run_times": {"this_property": ["Our DFT code, r²SCAN single point, 2 runs (8 atoms): 8 s (75 k-points) and 13 s (200 k-points) on 4 vCPUs (AMD EPYC).", "Our DFT code, r²SCAN single point with band energies, 3 runs (8 atoms): from 8 s (5×5×5 k-mesh, bands at 4 k-points) to 20 s (147 k-points, bands at 70 k-points) on 4 vCPUs (AMD EPYC), summing to 37 s.", "Our DFT code, HSE06 single point (8 atoms, 75 k-points): 27 s on 16 vCPUs (AMD EPYC).", "Our DFT code, r²SCAN DFPT Γ-point phonons, permittivity and Born charges with their ground state (8 atoms, 147 k-points, 147-point k-mesh for the density and further k-points of its own for the field's response): 46 s on 16 vCPUs (AMD EPYC).", "pydefect, finite-size charge corrections, 28 runs: 1 to 4 s each on 4 vCPUs (AMD EPYC), summing to 57 s.", "Its runs, timed or not, include those on the perfect crystal, and any on an element, but not those behind its hull of competing phases."]}}